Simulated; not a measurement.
{"formula": "Ni5Cu", "space_group": "Cmmm", "property": "Bader charges", "method": {"name": "r²SCAN, with Bader's analysis of the density", "program": "our DFT code", "known_error": "In our tests on over 100 crystals, our DFT code's and VASP's mean charges of an element differed by 0.01 e in the median, and by about 0.3 e at most, in perchlorates, where our DFT code's match a calculation with all the electrons."}, "notes": ["A Bader charge is not an oxidation state: in a salt it's usually smaller, and in an alloy it also counts how the atoms share the space.", "Our own script averages the atoms' charges, and gives any maximum of the density on a bond between two like atoms of a non-metal or metalloid to those atoms.", "Electrons between the atoms, as in an electride, count as an atom's unless the density has a maximum there.", "The remaining notes are on the crystal's structure and ground state.", "r²SCAN can give a metal moments that are too large, or that the real one lacks, and can choose the wrong order."], "caution": "The crystal's structure or ground state is in some doubt; see the notes after the results.", "structure": {"cell": {"a": 3.497, "b": 10.447, "c": 3.497}, "sites": [["Ni", "2a", 0, 0, 0], ["Ni", "4i", 0, 0.3323, 0], ["Ni", "4j", 0, 0.1687, 0.5], ["Cu", "2c", 0.5, 0, 0.5]], "relaxed_in": "r²SCAN", "starting_structure": "a calculated one from the Alexandria database"}, "values": {"mean_charges_e": {"Ni": -0.01, "Cu": 0.03}, "mean_basin_volumes_Å3": {"Ni": 10.7, "Cu": 10.5}}, "ground_state": {"method": "r²SCAN", "program": "our DFT code", "energy_above_hull_meV_per_atom": 40, "magnetic_order": "ferromagnetic"}, "notes_on_the_results": {"notes": ["The remaining notes are on the crystal's structure and ground state.", "Another structure of this formula, one from Alexandria in space group P4/mmm, lies 16 meV per atom below the crystal."]}, "run_times": {"this_property": ["Our DFT code, r²SCAN single point with Bader charges (6 atoms, 1,344 k-points, spin-polarised): 1.9 min on 4 vCPUs (Intel Xeon)."]}}